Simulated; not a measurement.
{"formula": "PbS", "space_group": "Fm-3m", "property": "the gap, split-off energies, and Rashba and valley splittings of an insulator", "method": {"name": "a study of the band edges with spin–orbit coupling, starting from the crystal as relaxed in r²SCAN+rVV10", "program": "dft", "settings": {"functional": "r2SCAN"}, "run_in": "r²SCAN with spin–orbit coupling", "as_run": ["The DFT code calculated the crystal again in r²SCAN with spin–orbit coupling, self-consistently and with no atom moved."], "in_general": "The DFT code finds the band edges self-consistently with spin–orbit coupling, on the ground state's structure. A Rashba or other linear coefficient is half the slope at which the spins' branches part, from where time reversal joins them. In r²SCAN, split-off energies lie typically 5% under the measurements in Carrier and Wei (arXiv:cond-mat/0403409). One giant Rashba splitting matches Sakano's photoemission (arXiv:1205.3005). The gaps are too narrow. The DFT code gives the levels and spins. Our own scripts take their differences and slopes, and take the crystal field out of a split-off energy by Hopfield's model."}, "notes": ["The DFT code calculated the crystal again in r²SCAN with spin–orbit coupling, self-consistently and with no atom moved.", "The crystal has an inversion, which with time reversal keeps every level twofold, so no band's spins are split."], "structure": {"cell": {"a": 5.941}, "sites": [["Pb", "4a", 0, 0, 0], ["S", "4b", 0.5, 0.5, 0.5]], "relaxed_in": "r²SCAN+rVV10", "starting_structure": "a measured one from the Crystallography Open Database"}, "values": {"band_gap_with_spin–orbit_coupling_in_r²SCAN_in_eV": 0.13, "split-off_energy_of_the_valence_edge_in_r²SCAN_in_eV": null, "spin_splitting_at_the_valence_edge_in_r²SCAN_in_meV": 0, "linear_coefficient_of_the_valence_edge's_spin_splitting_in_r²SCAN_in_eV_Å": 0, "share_of_Rashba's_pattern_in_the_valence_edge's_spins_in_r²SCAN_in_%": 0, "share_of_the_valence_edge's_spins_on_one_axis_in_r²SCAN_in_%": null, "overall_share_of_the_valence_edge's_spins_on_one_axis_in_r²SCAN_in_%": null, "split-off_energy_of_the_conduction_edge_in_r²SCAN_in_eV": null, "spin_splitting_at_the_conduction_edge_in_r²SCAN_in_meV": 0, "linear_coefficient_of_the_conduction_edge's_spin_splitting_in_r²SCAN_in_eV_Å": 0, "share_of_Rashba's_pattern_in_the_conduction_edge's_spins_in_r²SCAN_in_%": 0, "share_of_the_conduction_edge's_spins_on_one_axis_in_r²SCAN_in_%": null, "overall_share_of_the_conduction_edge's_spins_on_one_axis_in_r²SCAN_in_%": null, "valley_splitting_of_the_valence_edge_in_r²SCAN_in_meV": 0}, "notes_on_the_results": {"notes": ["Band gap with the coupling: 0.13 eV, direct, at L, against 0.63 eV without it.", "Without the coupling, neither edge is a threefold level that lies clear of the other bands, so no split-off energy is given."]}, "run_times": {"this_calculation": ["r²SCAN single point, 2 runs (2 atoms): 1 s (9×9×9 k-mesh) and 2 s (6×6×6 k-mesh) on 4 vCPUs (Intel Xeon).", "r²SCAN single point with band energies, 2 runs (2 atoms, 432 k-points): 1 s (bands at 12 k-points) and 5 s (bands at 97 k-points) on 4 vCPUs (Intel Xeon).", "r²SCAN+SOC single point with band energies (2 atoms, 7×7×7 k-mesh, with a search for the band edges over many further k-points): 8 s on 4 vCPUs (Intel Xeon).", "Together these used 68 vCPU-seconds."]}}